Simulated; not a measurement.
{"formula": "ZnInGaTe2Se2", "space_group": "C2", "property": "Pockels effect", "method": {"name": "r²SCAN perturbation theory for χ⁽²⁾, the Raman tensors and the Born charges, and r²SCAN+rVV10 finite displacements for the vibrations at Γ, in a clamped cell at 0 K and at low optical frequency", "program": "The DFT code, with our own scripts for combining those by Veithen, Gonze and Ghosez's formula", "known_error": "In our tests on three crystals whose gaps in r²SCAN are under 1.5 eV, CdSe's r was 0.9 times the measured one, GaAs's 1.4 times, and CuCl's had the wrong sign."}, "notes": ["r is in Voigt's notation, with x along a, y along b and z normal to both. Symmetry gives the entries that aren't listed, and all change sign in the inverted crystal.", "Each largest value is over all polarisations of the light and directions of the field. The field's sense, which isn't given, is the one that makes r positive, and its parts' signs follow that.", "A field E changes the refractive index n by −n³rE/2.", "The electrons' and the ions' parts are given for the six largest entries only.", "The values leave out spin–orbit coupling.", "The remaining notes are on the crystal's structure and ground state.", "The gap in r²SCAN+rVV10 is typically 20 to 30% too narrow, by our tests.", "With spin–orbit coupling a gap in r²SCAN+rVV10 is usually too narrow, so it needn't be nearer the real one than the gap without."], "values": {"largest_r_pm_per_V": 5.9, "largest_n3r_pm_per_V": 129, "largest_n3r_over_the_permittivity_along_the_field_pm_per_V": 12.0, "of_the_largest_r": {"light_polarised": "at θ = 90° from z and φ = 145° from x", "field": "at θ = 90° from z and φ = 140° from x", "electrons_part_pm_per_V": 5.58, "ions_part_pm_per_V": 0.32, "clamped_permittivity_along_the_field": 10.8, "vibrations_that_give_most": [{"frequency_cm-1": 101, "part_pm_per_V": 0.84, "kinetic_energy": "74% on Te and 21% on Ga"}, {"frequency_cm-1": 58, "part_pm_per_V": 0.42, "kinetic_energy": "49% on Te, 24% on In, 13% on Se and 11% on Zn"}, {"frequency_cm-1": 125, "part_pm_per_V": -0.41, "kinetic_energy": "77% on Se and 13% on Te"}]}, "of_the_largest_n3r": {"light_polarised": "at θ = 90° from z and φ = 33° from x", "field": "at θ = 90° from z and φ = −139° from x", "refractive_index": 2.799, "r_pm_per_V": 5.9, "electrons_part_pm_per_V": 5.57, "ions_part_pm_per_V": 0.33, "vibrations_that_give_most": [{"frequency_cm-1": 101, "part_pm_per_V": 0.88, "kinetic_energy": "74% on Te and 21% on Ga"}, {"frequency_cm-1": 125, "part_pm_per_V": -0.43, "kinetic_energy": "77% on Se and 13% on Te"}]}, "r_pm_per_V": {"r12": 5.17, "r61": 4.84, "r43": -4.36, "r32": -3.16, "r22": 0.87, "r41": -0.12, "r63": -0.03, "r52": 0.0}, "electrons_parts_pm_per_V": {"r12": 4.64, "r61": 4.81, "r43": -3.14, "r32": -3.07, "r22": 0.57, "r41": 0.15}, "ions_parts_pm_per_V": {"r12": 0.54, "r61": 0.03, "r43": -1.21, "r32": -0.1, "r22": 0.31, "r41": -0.27}, "refractive_indices_for_light_polarised": {"along b": 2.763, "at θ = 23° from z and φ = 180° from x": 2.795, "at θ = 67° from z and φ = 0° from x": 2.818}}, "structure": {"cell": {"a": 8.259, "b": 11.351, "c": 5.954, "beta": 133.82}, "sites": [["Zn", "2a", 0, 0, 0], ["In", "2a", 0, 0.503, 0], ["Ga", "2b", 0, 0.7655, 0.5], ["Te", "4c", 0.2184, 0.1463, 0.4764], ["Se", "4c", 0.2372, 0.8701, 0.9943]], "relaxed_in": "r²SCAN+rVV10", "starting_structure": "a calculated one from the Open Quantum Materials Database"}, "ground_state": {"method": "r²SCAN+rVV10", "program": "dft", "energy_above_hull_meV_per_atom": 28, "magnetic_order": "none"}, "notes_on_the_results": {"notes": ["The electrons' response keeps r²SCAN's own gap, which is about 1.3 eV on its k-mesh, though a mesh can miss the band edges. The cell is clamped, as above its acoustic resonances, so the part that a piezoelectric strain adds is left out.", "The ratio of n³r to the clamped permittivity along the field is largest for about the same light and field as n³r. That permittivity is 10.7."]}, "run_times": {"this_property": ["r²SCAN DFPT Raman tensors and χ⁽²⁾ with their ground state (7 atoms, 4×4×4 k-mesh, 9×9×9 k-mesh for the density and further k-points of its own for the field's response): 6.6 min on 16 vCPUs (AMD EPYC).", "r²SCAN+rVV10 finite-difference Γ-point phonons with their ground state (7 atoms, 128 k-points): 1.7 min on 16 vCPUs (AMD EPYC).", "r²SCAN DFPT permittivity and Born charges with their ground state (7 atoms, 128 k-points, 432-point k-mesh for the density and further k-points of its own for the field's response): 72 s on 16 vCPUs (AMD EPYC).", "Together these used 2.5 vCPU-hours."]}}